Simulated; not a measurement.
{"formula": "Ba8MgZn2", "space_group": "C2/m", "property": "plasma frequency and Fermi velocity", "method": {"name": "r²SCAN", "program": "The DFT code and BoltzTraP2 26.3.1", "known_error": "In our tests on 28 metals, its plasma frequencies missed the measured ones by 13% in the median and were mostly too high, most of all in the magnets Fe and FeSn, at 1.7 and 2.6 times the measured."}, "notes": ["BoltzTraP2 interpolated the bands from 947 irreducible k-points. The sums over the Fermi surface are at 300 K, without spin–orbit coupling. The plasma frequency is Drude's, unscreened. All electrons are taken to have one mean free path λ, which isn't calculated. Correlations that make electrons heavier are left out.", "These are the figures of the magnetic order that is given, and can change much with that order."], "caution": "The crystal's structure or ground state is in some doubt; see the notes after the results.", "structure": {"cell": {"a": 21.464, "b": 6.02, "c": 8.463, "beta": 108.58}, "sites": [["Ba", "4i", 0.0974, 0, 0.4655], ["Ba", "4i", 0.1773, 0, 0.9735], ["Ba", "4i", 0.3021, 0, 0.676], ["Ba", "4i", 0.4598, 0, 0.2055], ["Mg", "2a", 0, 0, 0], ["Zn", "4i", 0.315, 0, 0.2926]], "relaxed_in": "r²SCAN", "starting_structure": "a calculated one from the Alexandria database"}, "values": {"plasma_frequency_eV": 1.61, "rms_fermi_velocity_1e5_m_per_s": 2.32, "resistivity_times_mean_free_path_1e-16_ohm_m2": 46.6, "lowest_plasma_frequency_eV": 1.25, "highest_plasma_frequency_eV": 2.03, "resistivity_times_mean_free_path_along_best_axis_1e-16_ohm_m2": 29.7, "resistivity_times_mean_free_path_along_worst_axis_1e-16_ohm_m2": 75.5, "spin_polarisation_of_current_percent": 14}, "ground_state": {"method": "r²SCAN", "program": "dft", "energy_above_hull_meV_per_atom": 47, "magnetic_order": "ferromagnetic", "kind_of_order_is_decided_in_this_method": false}, "notes_on_the_results": {"notes": ["The plasma frequency is 2.03 eV along b, 1.45 at 13° from a and 1.25 at 13° from the normal to the ab plane, with a root mean square of 1.61.", "The resistivity times λ is 29.7 × 10⁻¹⁶ Ω m² along b, 57.1 at 14° from a and 75.5 at 14° from the normal to the ab plane, with a harmonic mean of 46.6.", "The mean plasma frequency is 1.22 eV for the majority spin and 1.05 eV for the minority spin, which add in squares. In these sums the two spins have 0.52 and 0.35 states per eV and atom, with root-mean-square velocities of 2.27 and 2.38 × 10⁵ m/s. With one relaxation time, the current's spin polarisation is 14%, in favour of the majority spin.", "The remaining notes are on the crystal's structure and ground state.", "DFT often gives a metal weak moments that the real one lacks, so this one's may not be real."]}, "run_times": {"this_property": ["r²SCAN single point with band energies, 7 runs (11 atoms, 200 k-points, spin-polarised): from 58 s (bands at 128 k-points) to 2.5 min (bands at 947 k-points) on 16 vCPUs (AMD EPYC), summing to 11 min.", "BoltzTraP2, band interpolation and Boltzmann transport, 4 runs (11 atoms): from 3 s (17 bands, 50 irreducible k-points) to 8 s (18 bands, 947 irreducible k-points) on 4 vCPUs (AMD EPYC), summing to 19 s.", "Together these used 3.0 vCPU-hours."]}}